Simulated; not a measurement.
{"formula": "MnRhPdSn", "space_group": "I-4m2", "property": "Mössbauer parameters", "of": {"nucleus": "119Sn"}, "method": {"name": "r²SCAN", "program": "dft", "known_error": "In our tests its isomer shifts missed 27 measured ones by 0.12 mm/s on average, and its splittings were typically a quarter off, and too large for tin(II)."}, "notes": ["The parameters are for atoms at rest. Velocities are for the γ ray of 23.87 keV. The splitting has the sign of eQVzz, for the excited level's tabulated quadrupole moment Q of −132 mb (Stone, IAEA, INDC(NDS)-0833, 2021).", "The hyperfine field rests on the calculated magnetic order, leaves out its orbital and dipolar parts, and isn't given as a value. At Sb in Pd₂MnSb it was 15% too large (Phys. Rev. C 13, OSTI 7362589).", "The isomer shift is against CaSnO₃ or SnO₂, from the density at the nucleus by a straight line that is fitted to the measured shifts of 27 sites. How well it ranks similar crystals hasn't been tested.", "Spin–orbit coupling is left out, which can move the gradients at and beside Sn. In our tests it moved some heavy elements' by next to nothing, and Bi's in Bi₂Se₃ by over half.", "The gradients are those of the magnetic state, whose order, uneven filling of the orbitals or slight distortion can give a site a gradient or an asymmetry that the structure's symmetry forbids.", "The remaining notes are on the crystal's structure and ground state.", "r²SCAN can give a metal moments that are too large, or that the real one lacks, and can choose the wrong order."], "caution": "The crystal's structure or ground state is in some doubt; see the notes after the results.", "values": {"sites": {"Sn": {"isomer_shift_mm_per_s": 1.33, "quadrupole_splitting_mm_per_s": -0.1, "Vzz_1e21_V_per_m2": 1.23, "asymmetry": 0, "Vzz_axis": "along c (towards a neighbouring Mn)", "contact_hyperfine_field_T": null}}}, "structure": {"cell": {"a": 4.598, "c": 5.972}, "sites": [["Mn", "2a", 0, 0, 0], ["Rh", "2c", 0, 0.5, 0.25], ["Pd", "2d", 0, 0.5, 0.75], ["Sn", "2b", 0, 0, 0.5]], "relaxed_in": "r²SCAN", "starting_structure": "a calculated one from the Alexandria database"}, "ground_state": {"method": "r²SCAN", "program": "dft", "energy_above_hull_meV_per_atom": 43, "magnetic_order": "antiferromagnetic", "kind_of_order_is_decided_in_this_method": false}, "notes_on_the_results": {"notes": ["At Sn the calculation gives a contact hyperfine field of zero.", "By Löwdin's projections, Sn's valence shell holds 1.36 s and 3.02 p electrons, of which the p orbital along the axis of Vzz holds 0.98 electrons, and the two across it 1.02 each on average. These counts move charge from anions to cations, so they compare only between sites with like neighbours, and to about 0.03 electron. In our tests an imbalance of under 0.2 electron followed the gradient poorly. In a few test crystals an s electron was worth about +3.6 mm/s of shift, and a p electron −0.4.", "The remaining notes are on the crystal's structure and ground state.", "The crystal's relaxation began in space group F-43m with 4 atoms in the primitive cell, and didn't keep that symmetry.", "The magnetic order is undecided, since the lowest states are too close to rank with confidence.", "Against the structure on which the magnetic orders were first compared, the lowest one's relaxation strains the crystal by up to 5.7%."]}, "run_times": {"this_property": ["r²SCAN single point with electric field gradients, 2 runs (16 atoms, spin-polarised): 32 s (432 k-points) and 47 s (800 k-points) on 16 vCPUs (AMD EPYC).", "r²SCAN single point (16 atoms, 864 k-points, spin-polarised): 69 s on 16 vCPUs (AMD EPYC).", "Together these used 39 vCPU-minutes."]}}